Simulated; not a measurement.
{"formula": "Sr2MnTiO6", "space_group": "P4/mmm", "property": "effective masses", "method": {"name": "r²SCAN+U without spin–orbit coupling or phonons, as the bare bands' conductivity masses, averaged over each edge's carriers at 300 K", "program": "The DFT code and BoltzTraP2 26.3.1", "known_error": "We have no test on magnets, whose masses depend strongly on the functional and the U."}, "notes": ["A carrier's mass is the harmonic mean over directions.", "The distance to the next band is the least at one k-point, among the states within 0.1 eV of the edge.", "The moments are held in their order, which a real crystal may have lost at 300 K. Another order, even of nearly the same energy, can halve or double a heavy mass.", "Values are capped at 50 mₑ. A heavier mass is only rough, and the interpolation's noise can make it far too light.", "These masses can depend strongly on the U, and with the same U two codes differed by a quarter in one of our tests. Real carriers in such a crystal may hop as small polarons, which are left out.", "The remaining notes are on the crystal's structure and ground state.", "In our tests on oxides, the gap in r²SCAN with a U missed measured ones by 0.5 eV on average, and was about as often too wide as too narrow.", "r²SCAN+U can choose the wrong magnetic order, or give one to a crystal that really has none."], "caution": "Some of these results are doubtful; see the notes after them.", "structure": {"cell": {"a": 3.859, "c": 7.701}, "sites": [["Sr", "2g", 0, 0, 0.2441], ["Mn", "1c", 0.5, 0.5, 0], ["Ti", "1d", 0.5, 0.5, 0.5], ["O", "2e", 0, 0.5, 0.5], ["O", "2f", 0, 0.5, 0], ["O", "2h", 0.5, 0.5, 0.2444]], "relaxed_in": "r²SCAN+U (U = 1.7 eV on Mn and 1.4 eV on Ti)", "starting_structure": "a calculated one from the Materials Project"}, "values": {"electron_mass_mₑ": 0.41, "electron_masses_by_direction_mₑ": {"in the ab plane": 0.27, "along c": "over 50"}, "electron_density_of_states_mass_mₑ": 1.3, "effective_density_of_conduction_states_at_300_K_per_cm3": 3.6e+19, "distance_to_the_next_conduction_band_of_its_spin_eV": 0.96, "hole_mass_mₑ": 1.8, "hole_masses_by_direction_mₑ": {"in the ab plane": 1.4, "along c": 4.3}, "hole_density_of_states_mass_mₑ": 3.5, "effective_density_of_valence_states_at_300_K_per_cm3": 1.7e+20, "distance_to_the_next_valence_band_of_its_spin_eV": 0.0}, "ground_state": {"method": "r²SCAN+U", "program": "dft", "energy_above_hull_meV_per_atom": 21, "magnetic_order": "antiferromagnetic"}, "notes_on_the_results": {"notes": ["Electrons: 0.27 mₑ in the ab plane and 15000 along c, with a harmonic mean of 0.41. Their density-of-states mass, with all bands and valleys, is 1.27 mₑ. At the edge's own wavevector, the next band of its spin lies 1.02 eV higher. Among the states within 0.1 eV of the edge, that vertical distance falls to about 0.96 eV.", "The gap of these bands, 0.68 eV, is well under HSE06's, 1.72, but HSE06 can overstate the gaps of such compounds, so either may be the nearer.", "The magnetic cell is twice as large as the crystal's primitive cell. That folds the bands, so the next band can be the same one, brought from another wavevector.", "The remaining notes are on the crystal's structure and ground state.", "The crystal lies 21 meV per atom above another structure of this formula, one from the Materials Project in space group Fm-3m."]}, "run_times": {"this_property": ["r²SCAN+U single point with band energies, 6 runs (20 atoms, 200 k-points, spin-polarised): from 14 s (bands at 30 k-points) to 50 s (bands at 320 k-points) on 16 vCPUs (AMD EPYC), summing to 3.5 min.", "BoltzTraP2, band interpolation and Boltzmann transport (20 atoms, 14 bands, 668 irreducible k-points): 32 s on 4 vCPUs (AMD EPYC).", "Together these used 59 vCPU-minutes."]}}